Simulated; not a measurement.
{"formula": "NbSbO4", "space_group": "Pna2_1", "property": "the electronic and static permittivities, Born charges and optical vibrations at Γ", "method": {"name": "the dielectric response, starting from the crystal as relaxed in PBE0", "program": "our DFT code", "run_in": "PBE0", "by_quantity": ["birefringence: PBE0, of the electrons alone, at long wavelengths; in size", "refractive index: PBE0, of the electrons alone, at long wavelengths"], "in_general": "Perturbation theory gives the electronic permittivity and, except in most magnets, the Born charges. Where it can't take the ground state's functional, another stands in. Harmonic vibrations give the ions' part. Against measurements, r²SCAN's electronic permittivity was typically 5% off (HSE06's 2%), at worst 31% high or 66% low, and the top frequency 3%. Across 120 crystals, r²SCAN's static permittivity was typically 4% off below 20, and 21% above. Our DFT code gives the electrons' response and force constants. A repeat uses VASP. Our own scripts take slopes where runs give only forces or Berry phases, impose symmetry and sum rules, find the modes, and apply Gonze and Lee's formulas.", "caveats": ["Our DFT code calculated the response to a field and the vibrations at Γ by perturbation theory in PBE0, for the relaxed crystal. The force constants come from a coarser k-mesh than usual, and are corrected by the change that r²SCAN shows between the two. The field's k-mesh was a little too coarse. So the response is corrected by two thirds of the change that r²SCAN shows from that mesh to a converged one, since HSE06's electronic permittivity changed by about that share in our tests.", "Those differ slightly, which adds to the error of any difference between the runs, and can by itself fail a check."]}, "values": {"electronic_permittivity": 5.03, "static_permittivity": 78.3, "refractive_index": 2.244, "birefringence": 0.041, "lowest_optical_vibration_at_Γ_in_cm⁻¹": 34, "highest_vibration_at_Γ_without_the_longitudinal_shift_in_cm⁻¹": 938, "highest_vibration_at_Γ_with_the_longitudinal_shift_in_cm⁻¹": 940}, "structure": {"cell": {"a": 5.577, "b": 4.971, "c": 11.869}, "sites": [["Nb", "4a", 0.1101, 0.0091, 0], ["Sb", "4a", 0.0255, 0.4429, 0.2513], ["O", "4a", 0.0803, 0.7189, 0.4429], ["O", "4a", 0.1183, 0.2323, 0.5416], ["O", "4a", 0.1582, 0.8349, 0.8394], ["O", "4a", 0.1741, 0.1644, 0.1501]], "relaxed_in": "PBE0", "starting_structure": "a measured one from the Crystallography Open Database"}, "notes_on_the_results": {"notes": ["Our DFT code calculated the response to a field and the vibrations at Γ by perturbation theory in PBE0, for the relaxed crystal. The force constants come from a coarser k-mesh than usual, and are corrected by the change that r²SCAN shows between the two. The field's k-mesh was a little too coarse. So the response is corrected by two thirds of the change that r²SCAN shows from that mesh to a converged one, since HSE06's electronic permittivity changed by about that share in our tests. Uncorrected, its mean is 4.91.", "Electronic permittivity ε∞, with the ions held: 5.15 along a, 4.96 along b and 4.99 along c, with a mean of 5.03. Well below the gap and above the vibrations, the mean gives a refractive index of 2.244, and the birefringence is 0.041.", "Born charges in e, as means over directions: Nb +7.34 (principal values +6.58, +7.32 and +8.12), Sb +4.15 (principal values +3.29, +4.24 and +4.90), O1 −3.03 (principal values −5.62, −2.29 and −1.17), O2 −2.95 (principal values −5.97, −1.60 and −1.27), O3 −2.64 (principal values −3.81, −3.13 and −0.97), O4 −2.88 (principal values −4.86, −2.78 and −0.99). For a shift and a field along c they are +6.75, +4.45, −2.36, −1.63, −3.20 and −4.02.", "Static permittivity, with the ions free and the cell held: 25.2 along a, 30.5 along b and 179 along c, with a mean of 78.3. Of the 73.3 that the ions add to the mean, 41.9 comes from the vibration at 34 cm⁻¹ (kinetic energy 68% Sb and 23% O) and 7.08 from that at 121 cm⁻¹ (51% O, 35% Sb and 13% Nb). The polar vibrations' mean frequency, weighted by what each adds and taken over inverse squares, is 44 cm⁻¹.", "Optical vibrations at Γ, without the longitudinal shift, run from 34 to 938 cm⁻¹, and number 69. The lowest one's kinetic energy is 68% Sb and 23% O, and the highest one's 97% O. With the field that a long polar wave brings, the highest frequency in any direction is 940 cm⁻¹."]}, "run_times": {"this_calculation": ["Our DFT code, PBE0 DFPT Γ-point phonons with their ground state (24 atoms, 18 k-points): 52 min on 16 vCPUs (Intel Xeon).", "Our DFT code, r²SCAN DFPT Γ-point phonons with their ground state, 2 runs (24 atoms): 66 s (24 k-points) and 78 s (18 k-points) on 16 vCPUs (Intel Xeon).", "Our DFT code, PBE0 single point (24 atoms, 8 k-points): 36 s on 16 vCPUs (Intel Xeon).", "Our DFT code, PBE0 DFPT permittivity and Born charges with their ground state (24 atoms, 8 k-points): 4.7 min on 16 vCPUs (Intel Xeon).", "Our DFT code, r²SCAN DFPT permittivity and Born charges with their ground state (24 atoms, 8 k-points): 2.5 min on 4 vCPUs (AMD EPYC).", "Our DFT code, r²SCAN DFPT permittivity and Born charges with their ground state (24 atoms, 24 k-points, 24-point k-mesh for the density and further k-points of its own for the field's response): 18 s on 16 vCPUs (AMD EPYC).", "Together these used 16 vCPU-hours."]}}